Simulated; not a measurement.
{"film": "amorphous InGaZnO₄ (cooled at 3 K/ps)", "defect": "one H in an oxygen vacancy", "method": "Plane-wave PAW DFT in VASP 6.6.1, with the potentials In_d, Ga_d_GW, Zn, O and H, at 450 eV, in a periodic amorphous cell of about 72 metal atoms, made self-consistent at the one k-point (¼, ¼, ¼). Each run begins with a rough one in PBEsol, which in a charged cell gives a BRMIX warning, as it starts from neutral atoms. Every run is a single point at a structure that r²SCAN relaxed in our DFT code, in a cell that a learned potential had quenched. A defect's structure is a minimum from a search about one site. It needn't be the lowest there, nor its charge the stable one. The cell has one defect for about 100 O, and a uniform background cancels any charge. Its O are matched to the perfect film's by the least movement, which also names any vacant site, and a distance from the defect is from the nearest of that site and its H. r²SCAN and LAK are meta-GGAs, and HSE06 is a screened hybrid. A shift is a core electron's binding energy, as XPS sees it, less its element's mean in the perfect cell. An initial-state shift has no hole, and is that of the depth of r²SCAN's 1s level, for the metals too. A shift with the hole comes from the cost in total energy of taking an electron from one atom's O 1s, In 3d, Ga 2p or Zn 2p shell and out of the cell, while the valence electrons relax, without spin, and the atoms and the other core electrons are held. That cost less the 1s level's depth is set against its mean over eight O, or two atoms of that metal, drawn at random from the perfect cell, and the difference is added to the initial-state shift. A defect's cell is aligned with the perfect one on the levels of the half of the atoms that lie furthest from the defect. The atoms described are any hydroxyl's O, the nearest metal to any H on metal and, where electrons are trapped, the nearby metal or pair of metals whose spheres gain most s electrons in r²SCAN. Beside an H, those must also match the metals that hold the electrons in our DFT code. If that leaves no O or no metal, the most changed one is added, which is that within 4 Å whose 1s level the defect moves most, up or down. In, Ga and Zn count as bonded to O within 2.65, 2.35 and 2.5 Å, and to H within 2.45, 2.2 and 2.25, and H to O within 1.3.", "film's_making": "The film is modelled by 8 cubic, periodic and stoichiometric cells of 168 atoms, with no surface and no hydrogen of their own. A learned potential cooled each from a melt, at 3 K/ps from 1,900 to 700 K, at no pressure. r²SCAN relaxed the cells to zero pressure, though a cube keeps a shear stress of about 1 GPa, and aged them: it put a vacancy (neutral, and +2) or a proton at each O, or a hydride beside each metal atom, relaxed, undid that and relaxed again, and kept any form that was over 0.04 eV lower with no O–O or metal–metal bond. A wider search can still find lower ones. A sputtered or ALD film isn't made so, and its structure may differ.", "known_errors": "An initial-state shift can have the wrong sign beside a defect: in our first 450 or so defects, r²SCAN's hole added 0.4 to 1.0 eV at a hydroxyl, and took 0.3 to 1.0 eV from a metal with trapped electrons, 0.2 ± 0.1 from a hydride's metal and 0.1 ± 0.2 from an O beside a vacancy. Beside a charged defect that was alone, with no free carriers, the shifts would be roughly 0.2 eV higher for each positive charge and lower for each negative one, which can be 100% of them, and that isn't added. The few drawn atoms leave the zero of the shifts with a hole unsure by about 0.04 eV, or 8% of a shift of 0.5 eV. In five defects' cells, a cutoff of 600 eV or four k-points moved r²SCAN's shifts by at most 0.01 eV, or 2% of their mean size. Between gases, such shifts were within about 5% of those of PySCF with all electrons, though each metal had only two or three gases. No larger cell was tried, and no second code has repeated a film.", "lab_check": "Against hydroxyls' measured O 1s shifts in eight crystalline hydroxides and oxyhydroxides, r²SCAN's were 14% (0.16 eV) off on average, mostly too small, which passes our bar of 25%. LAK's and HSE06's were 12% off. In amorphous InGaZnO₄, ZnGa₂O₄ and ZnAl₂O₄, seven separations of O 1s from a metal's line, less the same in that metal's own oxide, were 92% (0.23 eV) off in r²SCAN, which misses that bar, though the sources themselves scatter by 0.1 to 0.3 eV. The shifts of metal–metal bonds in GaSe and InSe had the right sign and were 33% too small, but are too few for a test. No shift at a vacancy or a hydride was checked.", "series": "XPS shifts: single H atoms in oxygen vacancies in amorphous InGaZnO₄ (cooled at 3 K/ps)", "cell": {"name": "cell 3, site 111, from a later search", "atoms_with_no_defect": "In24 Ga24 Zn24 O96", "side_Å": 12.85, "film's_density_g/cm³": 5.88}, "charge": "−1", "hydrogen_is": "H on metal", "metals_about_the_vacant_site_in_the_perfect_film": "InGaZn2", "atoms_within_4_Å_of_the_defect_or_described_below,_by_their_numbers_in_this_cell,_xyz_in_Å": "the vacant site: 0.49 0.57 -0.44; H 167: 0.00 0.00 0.00; Zn 63: 1.71 0.39 0.08; In 10: -0.93 -0.93 1.18; Ga 26: 0.80 2.05 -1.60; Zn 55: -0.02 -0.76 -1.75; O 76: -1.18 -1.97 -0.83; O 135: -0.92 0.89 -2.46; O 104: 2.03 -1.37 -0.97; O 109: -2.32 1.38 0.39; O 152: -0.17 0.47 2.69; O 83: 2.42 -0.26 1.76; O 123: 0.57 -2.31 2.02; O 162: -0.66 3.32 -1.51; Ga 35: -2.43 1.41 -1.53; Zn 53: 0.54 2.19 2.37; O 75: 1.58 1.57 -3.36; O 97: 3.78 1.21 -0.58; Zn 48: 1.82 -2.77 0.47; Ga 33: 3.02 2.80 0.03; Ga 44: 1.19 -0.78 3.17; O 80: 1.97 3.70 -1.15; O 116: -2.82 -1.44 1.58; O 106: 2.35 2.75 1.78; O 134: 0.54 -1.53 -3.46; O 131: -0.65 3.64 1.56; In 4: 4.12 -0.71 -1.33", "about_this_form": ["In r²SCAN this form's highest filled level lies over the conduction edge or within 0.3 eV of it, so in a larger cell the band may take its electrons.", "Its H is bonded as at charge +1, and metals nearby trap the two further electrons. Except in Ga-rich films with no In, such forms nearly always lie over their site's form at +1 in HSE06, even with the Fermi level at the conduction edge."], "atoms": [{"line": "O 1s of atom 80", "is": "the most changed O within 4 Å", "neighbours_(and_how_many_O_each_metal_has)": "Ga at 1.82 Å (4 O), Ga at 2.07 Å (4 O), In at 2.12 Å (6 O)", "from_the_defect_Å": 3.53, "in_the_perfect_film": "Ga at 1.81 Å (4 O), Ga at 1.89 Å (5 O), In at 2.10 Å (6 O)", "moved_from_there_Å": 0.61, "initial-state_shift_in_r²SCAN_eV": -0.12, "of_which_the_change_from_the_perfect_film_eV": -0.37, "shift_with_the_hole_eV": {"r²SCAN": -0.46, "LAK": -0.48, "HSE06": -0.49}}, {"line": "Zn 2p of atom 63", "is": "a metal with a share of the trapped electrons", "neighbours": "O at 1.94, 2.08 and 2.32 Å; H at 1.75 Å; nearest metal Ga at 2.53 Å", "from_the_defect_Å": 1.33, "in_the_perfect_film": "O at 1.87, 1.92, 2.00 and 2.04 Å; nearest metal In at 2.84 Å", "moved_from_there_Å": 0.69, "s_electrons_gained_in_r²SCAN": 0.05, "initial-state_shift_in_r²SCAN_eV": 0.93, "of_which_the_change_from_the_perfect_film_eV": 0.79, "shift_with_the_hole_eV": {"r²SCAN": -0.02, "LAK": -0.1, "HSE06": -0.1}}, {"line": "Ga 2p of atom 26", "is": "a metal with a share of the trapped electrons", "neighbours": "O at 1.94, 1.98, 2.07 and 2.25 Å; nearest metal Zn at 2.53 Å", "from_the_defect_Å": 1.91, "in_the_perfect_film": "O at 1.89, 1.90, 1.91, 1.95 and 2.04 Å; nearest metal Zn at 2.73 Å", "moved_from_there_Å": 0.35, "s_electrons_gained_in_r²SCAN": 0.15, "initial-state_shift_in_r²SCAN_eV": 0.09, "of_which_the_change_from_the_perfect_film_eV": -0.14, "shift_with_the_hole_eV": {"r²SCAN": -0.56, "LAK": -0.52, "HSE06": -0.61}}], "other_atoms_within_4_Å": {"columns": "the atom (and its neighbours), its distance from the defect in Å, its initial-state shift in r²SCAN, and the change in that from the perfect film, in eV", "rows": ["In 10 (4 O and 1 H, was 6 O) 1.77 -0.12 -0.09", "Zn 55 (4 O and 1 H, was 4 O) 1.91 0.15 0.17", "O 76 (InGaZn) 2.44 -0.61 -0.35", "O 135 (InGa2Zn) 2.49 0.12 -0.01", "O 104 (In2Zn3, was In2Zn2) 2.54 0.05 0.17", "O 109 (InGa2, was In2Ga2) 2.72 0.34 0.02", "O 152 (InGaZn) 2.73 -0.50 -0.22", "O 83 (InGaZn) 3.00 -0.58 -0.06", "O 123 (InGaZn2) 3.12 0.21 0.24", "O 162 (In2Ga, was In2Ga2) 3.17 -0.43 -0.17", "Ga 35 (4 O, was 5 O) 3.20 -0.01 -0.04", "Zn 53 (4 O) 3.24 0.46 0.27", "O 75 (InGa2Zn) 3.27 0.41 -0.06", "O 97 (In2GaZn) 3.35 -0.20 -0.24", "Zn 48 (4 O) 3.35 0.11 0.06", "Ga 33 (4 O) 3.40 -0.20 -0.01", "Ga 44 (5 O) 3.47 -0.30 0.09", "O 116 (In3) 3.54 -0.40 0.17", "O 106 (InGa2Zn, was InGaZn) 3.62 0.38 0.11", "O 134 (InGaZn2) 3.68 0.19 -0.20", "O 131 (In2GaZn) 3.84 0.52 0.16", "In 4 (5 O) 3.95 -0.15 -0.09"]}, "initial-state_shifts_in_r²SCAN_of_the_cell's_95_O": {"mean_change_from_the_perfect_film_of_the_15_within_4_Å_eV": -0.05, "greatest_eV": {"here": 0.96, "at_the_same_sites_in_the_perfect_film": 1.07}, "number_over_+0.8_eV": {"here": 1, "at_the_same_sites_in_the_perfect_film": 1}}, "rough_addition_to_the_shifts_beside_the_defect_if_it_were_alone,_with_no_background_or_free_carriers,_as_a_point_charge_in_the_film's_calculated_static_permittivity_eV": -0.2, "mean_seconds_for_one_hole_on_16_vCPUs,_with_the_last_two_starting_from_r²SCAN's_orbitals": {"the start in PBEsol": 238, "r²SCAN": 408, "LAK": 479, "HSE06": 2699}, "run_times": ["r²SCAN ground state, with core levels and field gradients, in VASP, 2 runs (168 atoms): 780 to 847 s each on 16 vCPUs (AMD EPYC).", "single points with a core hole in r²SCAN, then LAK, then HSE06, in VASP, 3 runs (168 atoms): 3,147 to 4,723 s each on 16 vCPUs (AMD EPYC, Intel Xeon).", "LAK ground state, with core levels and field gradients, in VASP (168 atoms): 682 s on 16 vCPUs (AMD EPYC).", "HSE06 ground state, with core levels and field gradients, in VASP (168 atoms): 4,110 s on 16 vCPUs (AMD EPYC)."]}